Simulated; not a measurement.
{"formula": "FeNiPt6", "space_group": "P4/mmm", "property": "orbital make-up of the electronic states", "method": {"name": "r²SCAN, with Löwdin's projections of the states", "program": "our DFT code", "known_error": "In our tests on 61 crystals, our DFT code and VASP agreed within 0.05 eV on a centre and 1 point on a share nine times in ten, but another choice of orbitals often changes a share by 10 to 60% of itself, and typically moves a centre by 0.1 eV, or by 0.3 for an early metal's d and 0.7 for a metal's p."}, "notes": ["Our DFT code projects the states on free atoms' orbitals, made orthogonal by Löwdin's method, and our own script averages over energy, so counts and shares are approximate.", "A shell's centre is the mean energy of the middle 80% of its filled states, over all its element's atoms, and its marks are the means around their 10% and 90% points. Its count includes its share of the bonds, so a formally empty shell has one too.", "Energies are from the Fermi level, and states are counted down to −12 eV. A shell may have gaps between its marks, so its centre is a mean and needn't be a level. Weight in a distant band can pull a mark far out, and the centre too.", "Densities of states are of both spins, and are converged to about 5%, except beside narrow peaks and in dips. Those at the Fermi level are averaged over about 0.1 eV, so beside a steep edge they take in its tail.", "The rest of the states lies in shells that aren't named, such as most elements' outer s, or in no orbital, as between the atoms. Most metals' empty p shells aren't projected on, so their neighbours' counts and shares take in part of that weight.", "These states are calculated without spin–orbit coupling, which would split Pt 5d.", "The remaining notes are on the crystal's structure and ground state.", "r²SCAN puts the magnetic metals Cr, Fe and Co too low in energy beside many of their compounds, so one that has been made can seem unstable, most of all where that element is among its competing phases.", "r²SCAN can give a metal moments that are too large, or that the real one lacks, and can choose the wrong order."], "values": {"filled_shells": {"Fe 3d": {"electrons_per_atom": 6.4, "centre_eV": -4.06, "lower_mark_eV": -6.2, "upper_mark_eV": -1.3}, "Ni 3d": {"electrons_per_atom": 8.7, "centre_eV": -1.78, "lower_mark_eV": -4.0, "upper_mark_eV": -0.4}, "Pt 5d": {"electrons_per_atom": 9.0, "centre_eV": -3.65, "lower_mark_eV": -6.2, "upper_mark_eV": -1.0}}, "states_at_the_fermi_level_per_eV_per_atom": 0.92, "mean_states_per_eV_per_atom_in_ranges_from_the_fermi_level": {"−1.5 to 0 eV": 1.2, "−0.3 to 0 eV": 1.06, "0 to 0.3 eV": 0.8, "0 to 1.5 eV": 0.75}, "shares_at_the_fermi_level_percent": {"Pt 5d": 66, "Ni 3d": 20, "Fe 3d": 5, "the rest": 9}, "states_at_the_fermi_level_per_eV_per_atom_of_its_element": {"Fe 3d": 0.37, "Ni 3d": 1.44, "Pt 5d": 0.81}}, "structure": {"cell": {"a": 3.873, "c": 7.717}, "sites": [["Fe", "1a", 0, 0, 0], ["Ni", "1b", 0, 0, 0.5], ["Pt", "1c", 0.5, 0.5, 0], ["Pt", "1d", 0.5, 0.5, 0.5], ["Pt", "4i", 0, 0.5, 0.2491]], "relaxed_in": "r²SCAN", "starting_structure": "a calculated one from the Materials Project"}, "ground_state": {"method": "r²SCAN", "program": "our DFT code", "energy_above_hull_meV_per_atom": 17, "magnetic_order": "ferromagnetic"}, "notes_on_the_results": {"notes": ["Within 1.5 eV of the Fermi level the density of states, per eV and atom and averaged over about 0.1 eV, is highest (1.55) at −0.95 eV. Within 1.5 eV of the Fermi level it is lowest (0.30) at the upper end of that range."]}, "run_times": {"this_property": ["Our DFT code, r²SCAN single point with density of states (8 atoms, 405 k-points, 2,601-point k-mesh for the density of states, spin-polarised): 38 s on 16 vCPUs (AMD EPYC)."]}}